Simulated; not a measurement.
{"material": "amorphous Hf₀.₆Si₀.₄O₂ on GaAs", "family": "amorphous insulators on silicon, germanium and other cubic channels", "design": {"channel": "GaAs", "host": "Hf", "guest": "Si", "share": 0.4, "nitrogen": 0}, "what": "one cell of amorphous Hf₀.₆Si₀.₄O₂", "formula": "Hf21O70Si14", "method": "Quenched from the melt with the learned potential PET-MAD, which also gave the vibrations, and relaxed with its cell in r²SCAN (our DFT code). The gap with vibrations is from one snapshot, so its difference from the gap at rest is noisy. A gap is at Γ. It passes over one filled level for every 20 anions, and up to as many empty ones that are spread over fewer than ten atoms. The optical permittivity is from r²SCAN in VASP.", "check_against_measurements": {"summary": "This method failed its check, against internal photoemission from one group on 12 channels and photoemission from seven groups on silicon. Between channels, a change in the insulator's conduction edge over the channel's valence edge was 0.68 eV off (root mean square), where 0.5 was allowed and predicting no change gives 0.70. A change of insulator was 0.69 eV off for electrons, against 0.64, and 0.87 for holes, against 0.92. Without silica, both were about twice as far off as predicting no change. Against internal photoemission, the conduction edges of insulators other than silica lay 0.5 eV too low on silicon, on average, and 0.5 eV too high on germanium. Barriers for holes were 0.7 eV too high on average, and Al₂O₃'s and HfO₂'s on silicon 0.9 to 2.3 eV too high. Nine of the alloy channels weren't compared, SiGe among them. The channel's gap, which the barrier for electrons subtracts, is unchecked, as are the density, the permittivity and the bonds.", "properties": {}}, "caveats": ["By our own rule, a cell is partly crystallised if its cations' strongest Bragg peak is over half a perfect crystal's. Glassy ones have 0.15 to 0.4 of it, and some lie between.", "The hybrid's gaps of these glasses can miss those of real films by about 2 eV either way. Silica's is 9.9 eV against a measured 8.9 (Afanas'ev and Stesmans, 2000)."], "quench_ps": 13.8, "partly_crystallised": false, "density_g_cm3": 5.402, "optical_permittivity_zz": 2.932, "gap_ev": {"r2scan": 5.252, "hse06": 6.335, "dielectric_dependent_pbe0": 7.976, "dielectric_dependent_pbe0_with_vibrations": 7.633}, "cations": {"Hf": {"anions_around": 5.524, "median_bond_angstrom": 2.082}, "Si": {"anions_around": 4.0, "median_bond_angstrom": 1.626}}, "largest_force_left_ev_angstrom": 0.062, "structure_from_learned_potential": {"lattice_angstrom": [[11.731, 0.0, 0.0], [0.0, 11.731, 0.0], [0.0, 0.0, 11.731]], "sites_fractional": [["O", 0.1483, 0.4706, 0.559], ["O", 0.8425, 0.0785, 0.0049], ["O", 0.688, 0.2833, 0.8923], ["O", 0.2872, 0.9006, 0.9766], ["O", 0.1181, 0.6584, 0.3771], ["O", 0.5123, 0.3293, 0.489], ["Hf", 0.3743, 0.2646, 0.7466], ["Hf", 0.6524, 0.6639, 0.8136], ["Si", 0.561, 0.4494, 0.4537], ["Hf", 0.7864, 0.4471, 0.9302], ["Hf", 0.5192, 0.0277, 0.683], ["Hf", 0.2752, 0.9669, 0.5548], ["Hf", 0.791, 0.093, 0.1601], ["O", 0.3007, 0.6534, 0.521], ["O", 0.8862, 0.2199, 0.2092], ["O", 0.0001, 0.6892, 0.7688], ["Hf", 0.0447, 0.9629, 0.6668], ["O", 0.2612, 0.8495, 0.4072], ["O", 0.0516, 0.3141, 0.4266], ["Si", 0.9153, 0.3506, 0.1777], ["O", 0.2905, 0.0694, 0.4204], ["O", 0.8817, 0.3747, 0.0453], ["Si", 0.4464, 0.4565, 0.2244], ["Hf", 0.1378, 0.1672, 0.4207], ["O", 0.8915, 0.4117, 0.7953], ["O", 0.5481, 0.2153, 0.704], ["O", 0.6857, 0.6189, 0.175], ["O", 0.6814, 0.4908, 0.7869], ["O", 0.4746, 0.5457, 0.4987], ["O", 0.5862, 0.7833, 0.4498], ["Si", 0.9185, 0.7137, 0.6604], ["Hf", 0.2025, 0.3454, 0.1947], ["O", 0.0881, 0.9792, 0.0607], ["Si", 0.9273, 0.9577, 0.3564], ["O", 0.4461, 0.2772, 0.8979], ["O", 0.0994, 0.9655, 0.8176], ["O", 0.1886, 0.2019, 0.2617], ["O", 0.8188, 0.956, 0.4437], ["Hf", 0.4214, 0.1832, 0.4564], ["O", 0.2181, 0.2917, 0.8038], ["O", 0.432, 0.912, 0.2564], ["O", 0.2028, 0.3094, 0.032], ["O", 0.4307, 0.0075, 0.8284], ["Si", 0.1836, 0.232, 0.9211], ["O", 0.6954, 0.8221, 0.8332], ["O", 0.3699, 0.1165, 0.6326], ["O", 0.1389, 0.0793, 0.586], ["Hf", 0.5086, 0.0572, 0.2001], ["O", 0.5352, 0.6799, 0.6982], ["O", 0.6562, 0.0067, 0.2758], ["Hf", 0.6523, 0.9407, 0.4434], ["O", 0.1004, 0.7619, 0.0111], ["O", 0.6304, 0.1635, 0.1132], ["Si", 0.5931, 0.5783, 0.08], ["O", 0.4557, 0.1774, 0.295], ["O", 0.0439, 0.3946, 0.1984], ["O", 0.2549, 0.1144, 0.9265], ["O", 0.7698, 0.2709, 0.6868], ["O", 0.3315, 0.6995, 0.2992], ["O", 0.4344, 0.0602, 0.0474], ["Hf", 0.3116, 0.4517, 0.527], ["O", 0.4473, 0.3482, 0.1395], ["O", 0.826, 0.4244, 0.2554], ["O", 0.8963, 0.8534, 0.6607], ["O", 0.9783, 0.6842, 0.5428], ["O", 0.6729, 0.0796, 0.7926], ["Hf", 0.9416, 0.2484, 0.7643], ["Si", 0.3211, 0.8382, 0.2732], ["Hf", 0.5541, 0.2877, 0.0209], ["Si", 0.3539, 0.0184, 0.9431], ["O", 0.3245, 0.4474, 0.2899], ["O", 0.2215, 0.8536, 0.1825], ["Hf", 0.7509, 0.5518, 0.3142], ["Si", 0.2427, 0.7053, 0.4087], ["O", 0.0442, 0.2003, 0.9026], ["Hf", 0.785, 0.4609, 0.6498], ["O", 0.5433, 0.0636, 0.4998], ["Hf", 0.9592, 0.7287, 0.9237], ["O", 0.0142, 0.0577, 0.3909], ["O", 0.9948, 0.8382, 0.3758], ["O", 0.036, 0.287, 0.6418], ["Hf", 0.4702, 0.7231, 0.5556], ["O", 0.4222, 0.8858, 0.6076], ["O", 0.8837, 0.6446, 0.3474], ["Hf", 0.7758, 0.943, 0.7596], ["O", 0.6363, 0.4478, 0.0371], ["O", 0.9201, 0.4516, 0.5541], ["O", 0.8303, 0.6136, 0.9396], ["O", 0.9091, 0.0749, 0.7529], ["O", 0.5619, 0.4619, 0.3124], ["O", 0.3728, 0.4117, 0.6729], ["Si", 0.9907, 0.7063, 0.4084], ["O", 0.6642, 0.9361, 0.6269], ["O", 0.2822, 0.2897, 0.4808], ["O", 0.5817, 0.6503, 0.9656], ["Si", 0.1749, 0.8724, 0.0539], ["Si", 0.0414, 0.3863, 0.5417], ["Hf", 0.991, 0.028, 0.9368], ["O", 0.4703, 0.5662, 0.1433], ["O", 0.8988, 0.8805, 0.8991], ["O", 0.1587, 0.8583, 0.6079], ["O", 0.6931, 0.4831, 0.4857], ["O", 0.8828, 0.9687, 0.2276], ["O", 0.8005, 0.639, 0.6764], ["Si", 0.6694, 0.2179, 0.7704]]}, "structure_after_r2scan": {"lattice_angstrom": [[11.764, -0.395, -0.106], [-0.395, 11.704, -0.115], [-0.106, -0.115, 11.761]], "sites_fractional": [["O", 0.1556, 0.4647, 0.5625], ["O", 0.8446, 0.0718, 0.9984], ["O", 0.6875, 0.2777, 0.8985], ["O", 0.2912, 0.917, 0.9889], ["O", 0.1114, 0.6544, 0.3822], ["O", 0.5154, 0.3296, 0.495], ["Hf", 0.3794, 0.2637, 0.7416], ["Hf", 0.6529, 0.6567, 0.814], ["Si", 0.564, 0.452, 0.4591], ["Hf", 0.7825, 0.4465, 0.9325], ["Hf", 0.5147, 0.026, 0.6819], ["Hf", 0.2683, 0.9663, 0.5507], ["Hf", 0.796, 0.0877, 0.1539], ["O", 0.3044, 0.6476, 0.5113], ["O", 0.8989, 0.2174, 0.1981], ["O", 0.9983, 0.6989, 0.7646], ["Hf", 0.0387, 0.9811, 0.6611], ["O", 0.2662, 0.8428, 0.4073], ["O", 0.0482, 0.3017, 0.4379], ["Si", 0.9178, 0.3528, 0.1755], ["O", 0.2873, 0.0648, 0.4134], ["O", 0.8834, 0.3828, 0.0454], ["Si", 0.4515, 0.4481, 0.2256], ["Hf", 0.1407, 0.1667, 0.414], ["O", 0.8913, 0.4176, 0.8018], ["O", 0.5493, 0.2133, 0.7058], ["O", 0.6932, 0.61, 0.1737], ["O", 0.6803, 0.483, 0.7847], ["O", 0.48, 0.5468, 0.4997], ["O", 0.5728, 0.7898, 0.4473], ["Si", 0.9144, 0.7222, 0.6585], ["Hf", 0.2007, 0.3538, 0.1921], ["O", 0.086, 0.978, 0.0603], ["Si", 0.9233, 0.9487, 0.3517], ["O", 0.4468, 0.2836, 0.894], ["O", 0.1004, 0.9855, 0.8105], ["O", 0.1839, 0.2086, 0.2549], ["O", 0.8184, 0.9402, 0.4411], ["Hf", 0.4247, 0.1784, 0.4563], ["O", 0.226, 0.2814, 0.8005], ["O", 0.429, 0.9106, 0.2462], ["O", 0.2085, 0.3315, 0.0276], ["O", 0.4159, 0.0277, 0.8268], ["Si", 0.188, 0.2415, 0.9234], ["O", 0.6935, 0.8194, 0.8367], ["O", 0.371, 0.1133, 0.6252], ["O", 0.1449, 0.0885, 0.58], ["Hf", 0.5173, 0.0566, 0.2004], ["O", 0.5361, 0.6793, 0.6983], ["O", 0.6576, 0.0094, 0.2812], ["Hf", 0.6519, 0.9435, 0.4459], ["O", 0.1054, 0.7631, 0.0048], ["O", 0.6431, 0.1607, 0.1171], ["Si", 0.5962, 0.5689, 0.0785], ["O", 0.4691, 0.1716, 0.2988], ["O", 0.0467, 0.4044, 0.2025], ["O", 0.2489, 0.125, 0.9493], ["O", 0.7711, 0.2666, 0.693], ["O", 0.3168, 0.6959, 0.2865], ["O", 0.4465, 0.0925, 0.0416], ["Hf", 0.3157, 0.4475, 0.5272], ["O", 0.4518, 0.336, 0.1448], ["O", 0.8243, 0.4103, 0.2561], ["O", 0.8888, 0.8588, 0.6614], ["O", 0.968, 0.6922, 0.5401], ["O", 0.6668, 0.0758, 0.7946], ["Hf", 0.9386, 0.2549, 0.7765], ["Si", 0.3155, 0.8362, 0.2699], ["Hf", 0.5476, 0.271, 0.0234], ["Si", 0.3514, 0.0385, 0.9469], ["O", 0.3311, 0.444, 0.2916], ["O", 0.2117, 0.8588, 0.1872], ["Hf", 0.7507, 0.5368, 0.3105], ["Si", 0.2414, 0.6984, 0.4033], ["O", 0.0467, 0.2096, 0.9094], ["Hf", 0.7894, 0.4602, 0.6533], ["O", 0.5433, 0.063, 0.5035], ["Hf", 0.9598, 0.7315, 0.92], ["O", 0.0113, 0.053, 0.3908], ["O", 0.9942, 0.8345, 0.3642], ["O", 0.034, 0.2888, 0.6558], ["Hf", 0.4678, 0.7253, 0.5596], ["O", 0.4113, 0.8834, 0.6115], ["O", 0.8838, 0.6351, 0.3429], ["Hf", 0.7716, 0.9436, 0.7625], ["O", 0.6337, 0.4393, 0.0364], ["O", 0.9252, 0.4462, 0.5617], ["O", 0.8243, 0.6171, 0.935], ["O", 0.9066, 0.0787, 0.7547], ["O", 0.565, 0.4588, 0.3172], ["O", 0.3785, 0.4124, 0.6722], ["Si", 0.9884, 0.7058, 0.4067], ["O", 0.659, 0.9359, 0.6282], ["O", 0.2871, 0.2848, 0.4763], ["O", 0.5835, 0.6396, 0.9651], ["Si", 0.1744, 0.8786, 0.0563], ["Si", 0.0419, 0.3803, 0.5502], ["Hf", 0.9963, 0.0316, 0.9359], ["O", 0.4755, 0.5566, 0.1443], ["O", 0.904, 0.8797, 0.895], ["O", 0.1394, 0.8683, 0.6028], ["O", 0.6986, 0.4842, 0.4884], ["O", 0.8762, 0.9622, 0.2241], ["O", 0.7979, 0.6388, 0.6775], ["Si", 0.6694, 0.2144, 0.7746]]}, "run_times": ["r²SCAN and HSE06 on the channel's crystal in our DFT code (8 atoms): 46 s on 16 vCPUs (Intel Xeon).", "melt, quench and vibrations of the glass with PET-MAD, 6 runs (105 atoms): 1,187 to 1,259 s each on 4 vCPUs (Intel Xeon).", "r²SCAN relaxation of the glass in our DFT code, 6 runs (105 atoms): 178 to 429 s each on 16 vCPUs (AMD EPYC, Intel Xeon).", "levels of the glass in our DFT code, once with HSE06 and twice with dielectric-dependent PBE0, 6 runs (105 atoms): 356 to 573 s each on 16 vCPUs (AMD EPYC, Intel Xeon).", "melt and quench of the insulator on the channel with PET-MAD, 10 runs (235 atoms): 519 to 1,441 s each on 16 vCPUs (AMD EPYC, Intel Xeon).", "r²SCAN relaxation of the stack in our DFT code, 10 runs (235 atoms): 245 to 468 s each on 16 vCPUs (AMD EPYC, Intel Xeon)."]}